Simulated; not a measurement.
{"formula": "Ba5SnGe2", "space_group": "I4/mcm", "property": "Mössbauer parameters", "of": {"nucleus": "119Sn"}, "method": {"name": "r²SCAN", "program": "dft", "known_error": "In our tests its isomer shifts missed 27 measured ones by 0.12 mm/s on average, and its splittings were typically a quarter off, and too large for tin(II)."}, "notes": ["The parameters are for atoms at rest. Velocities are for the γ ray of 23.87 keV. The splitting has the sign of eQVzz, for the excited level's tabulated quadrupole moment Q of −132 mb (Stone, IAEA, INDC(NDS)-0833, 2021).", "The isomer shift is against CaSnO₃ or SnO₂, from the density at the nucleus by a straight line that is fitted to the measured shifts of 27 sites. How well it ranks similar crystals hasn't been tested.", "Spin–orbit coupling is left out, which can move the gradients at and beside Sn. In our tests it moved some heavy elements' by next to nothing, and Bi's in Bi₂Se₃ by over half."], "values": {"sites": {"Sn": {"isomer_shift_mm_per_s": 1.91, "quadrupole_splitting_mm_per_s": -0.13, "Vzz_1e21_V_per_m2": 1.56, "asymmetry": 0, "Vzz_axis": "along c"}}}, "structure": {"cell": {"a": 8.736, "c": 16.863}, "sites": [["Ba", "4c", 0, 0, 0], ["Ba", "16l", 0.1805, 0.6805, 0.1367], ["Sn", "4a", 0, 0, 0.25], ["Ge", "8h", 0.3932, 0.8932, 0]], "relaxed_in": "r²SCAN", "starting_structure": "a calculated one from the Alexandria database"}, "ground_state": {"method": "r²SCAN", "program": "dft", "energy_above_hull_meV_per_atom": 0, "magnetic_order": "none"}, "notes_on_the_results": {"notes": ["By Löwdin's projections, Sn's valence shell holds 1.42 s and 3.30 p electrons, of which the p orbital along the axis of Vzz holds 1.08 electrons, and the two across it 1.11 each on average. These counts move charge from anions to cations, so they compare only between sites with like neighbours, and to about 0.03 electron. In our tests an imbalance of under 0.2 electron followed the gradient poorly. In a few test crystals an s electron was worth about +3.6 mm/s of shift, and a p electron −0.4."]}, "run_times": {"this_property": ["r²SCAN single point with electric field gradients, 2 runs (16 atoms): 10 s (147 k-points) and 18 s (288 k-points) on 16 vCPUs (AMD EPYC).", "r²SCAN single point (16 atoms, 147 k-points): 19 s on 16 vCPUs (AMD EPYC).", "Together these used 13 vCPU-minutes."]}}